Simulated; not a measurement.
{"formula": "BaFeF4", "space_group": "Cmc2_1", "property": "the electronic and static permittivities, Born charges and optical vibrations at Γ", "method": {"name": "the dielectric response, starting from the crystal as relaxed in HSEsol", "program": "our DFT code", "as_run": ["Our DFT code calculated the response to a field and the vibrations at Γ by perturbation theory in HSEsol, for the relaxed crystal, in its magnetic order and averaged over that order's domains. The force constants come from a coarser k-mesh than usual, on which soft polar vibrations come out too soft."], "in_general": "Perturbation theory gives the electronic permittivity and, except in most magnets, the Born charges. Where it can't take the ground state's functional, another stands in. Harmonic vibrations give the ions' part. Against measurements, r²SCAN's electronic permittivity was typically 5% off (HSE06's 2%), at worst 31% high or 66% low, and the top frequency 3%. Across 120 crystals, r²SCAN's static permittivity was typically 4% off below 20, and 21% above. Our DFT code gives the electrons' response and force constants. A repeat uses VASP. Our own scripts take slopes where runs give only forces or Berry phases, impose symmetry and sum rules, find the modes, and apply Gonze and Lee's formulas."}, "notes": ["Our DFT code calculated the response to a field and the vibrations at Γ by perturbation theory in HSEsol, for the relaxed crystal, in its magnetic order and averaged over that order's domains. The force constants come from a coarser k-mesh than usual, on which soft polar vibrations come out too soft."], "caution": "Some of these results are doubtful; see the notes after them.", "values": {"electronic_permittivity": null, "static_permittivity": null, "refractive_index": null, "birefringence": null, "lowest_optical_vibration_at_Γ_in_cm⁻¹": null, "highest_vibration_at_Γ_without_the_longitudinal_shift_in_cm⁻¹": null, "highest_vibration_at_Γ_with_the_longitudinal_shift_in_cm⁻¹": null}, "structure": {"cell": {"a": 4.226, "b": 14.851, "c": 5.673}, "sites": [["Ba", "4a", 0, 0.1526, 0], ["Fe", "4a", 0, 0.4133, 0.0386], ["F", "4a", 0, 0.0838, 0.5448], ["F", "4a", 0, 0.3024, 0.2394], ["F", "4a", 0, 0.3265, 0.7659], ["F", "4a", 0, 0.4676, 0.3893]], "relaxed_in": "HSEsol", "starting_structure": "a measured one from the Crystallography Open Database"}, "notes_on_the_results": {"notes": ["This tool's values are printed only as calculated, and are too unsure to count as results. It has a soft vibration that may be polar, which may need a finer k-mesh than is used for a cell of this size.", "Electronic permittivity ε∞, with the ions held: 2.46 along a, 2.34 along b and 2.42 along c, with a mean of 2.41. Well below the gap and above the vibrations, the mean gives a refractive index of 1.552, and the birefringence is 0.040.", "Born charges in e, as means over directions: Ba +2.68 (principal values +2.34, +2.80 and +2.90), Fe +2.23, F1 −1.21 (principal values −1.77, −1.04 and −0.81), F2 −1.26, F3 −1.26 (principal values −1.50, −1.22 and −1.06), F4 −1.19 (principal values −1.66, −1.00 and −0.91). For a shift and a field along c they are +2.71, +2.20, −1.00, −1.24, −1.45 and −1.21.", "The static permittivity is too unsure to count as a result. It rests on a soft polar vibration, at about 58 cm⁻¹, which may need a finer k-mesh than this calculation has. As calculated, the static permittivity would be 7.99 along a, 14.7 along b and 9.91 along c, with a mean of 10.9. The polar vibrations' mean frequency, weighted by what each adds and taken over inverse squares, is only roughly 87 cm⁻¹.", "Optical vibrations at Γ, without the longitudinal shift, run from 58 to 489 cm⁻¹, and number 33. The lowest one's kinetic energy is 62% Ba and 29% F, and the highest one's 92% F. With the field that a long polar wave brings, the highest frequency in any direction is 524 cm⁻¹, and that vibration's kinetic energy is 75% F and 24% Fe."], "on_the_method": {"caveats": ["This tool's values are printed only as calculated, and are too unsure to count as results. It has a soft vibration that may be polar, which may need a finer k-mesh than is used for a cell of this size.", "The static permittivity is too unsure to count as a result. It rests on a soft polar vibration, at about 58 cm⁻¹, which may need a finer k-mesh than this calculation has."]}}, "run_times": {"this_calculation": ["Our DFT code, HSEsol DFPT Γ-point phonons with their ground state (24 atoms, 12 k-points, spin-polarised): 2.2 h on 32 vCPUs (AMD EPYC).", "Our DFT code, HSEsol single point (24 atoms, 24 k-points, spin-polarised): 11 min on 16 vCPUs (AMD EPYC).", "Our DFT code, HSEsol DFPT permittivity and Born charges with their ground state (24 atoms, 24 k-points, spin-polarised): 27 min on 32 vCPUs (AMD EPYC).", "Together these used 89 vCPU-hours."]}}